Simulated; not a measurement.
{"formula": "MgCoRuSi", "space_group": "F-43m", "property": "magnetic moments under pressure", "method": {"name": "r²SCAN, from cells of slightly less and more volume with the shape and atoms relaxed, at 0 K", "program": "dft", "known_error": "In our tests of r²SCAN on three strongly magnetic metals, the net moment's fall with pressure was within 12% of the measured one in two of them, but three times too small in YFe₂, and in 29 crystals whose d ln m/d ln V was 1 or more, another meta-GGA found no magnetic order in half, and typically differed by a factor of two in the rest."}, "notes": ["The remaining notes are on the crystal's structure and ground state.", "r²SCAN puts the magnetic metals Cr, Fe and Co too low in energy beside many of their compounds, so one that has been made can seem unstable, most of all where that element is among its competing phases."], "caution": "The crystal's structure or ground state is in some doubt; see the notes after the results.", "values": {"log_moment_slope_with_log_volume": 8.77, "hydrostatic_bulk_modulus_GPa": 170}, "structure": {"cell": {"a": 5.821}, "sites": [["Mg", "4a", 0, 0, 0], ["Co", "4c", 0.25, 0.25, 0.25], ["Ru", "4d", 0.75, 0.75, 0.75], ["Si", "4b", 0.5, 0.5, 0.5]], "relaxed_in": "r²SCAN", "starting_structure": "a calculated one from the Open Quantum Materials Database"}, "ground_state": {"method": "r²SCAN", "program": "dft", "energy_above_hull_meV_per_atom": 92, "magnetic_order": "antiferromagnetic"}, "notes_on_the_results": {"notes": ["With 2% less and more volume (steps of 0.02 in ln V), and the shape and atoms relaxed, in the same magnetic order, the pressure changes by +3.56 and −3.26 GPa, which is a bulk modulus of 170 GPa.", "The integral of the spin density's size, which is 0.24 μB per atom, changes by −19.25% when squeezed and by +15.81% when stretched, so d ln m/d ln V is 8.77.", "The remaining notes are on the crystal's structure and ground state.", "Only some starts reach its moments, and DFT often gives such a metal moments that the real one lacks, so this one's may not be real."]}, "run_times": {"this_property": ["r²SCAN relaxation in a fixed cell, 6 runs (8 atoms, 864 k-points, spin-polarised): from 8 s (1 step) to 52 s (3 steps) on 16 vCPUs, summing to 2.0 min."]}}